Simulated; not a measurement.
{"formula": "Nb9O21(PO4)", "space_group": "I-4", "property": "point defect", "of": {"defect": "Mn on Nb's site", "site": ["Nb", "8g", 0.1093, 0.2181, -0.0068]}, "method": {"name": "r²SCAN supercell at one k-point, searched from several starting structures in PBEsol, relaxed in VASP, given its energies by single points in our DFT code, corrected for its size, and set against HSE06's band edges", "program": "VASP 6.6.1 for the supercells' structures, with our DFT code for their energies, our DFT code for the band edges and the permittivity, and pydefect 0.10.1 for the correction", "known_error": "Twenty-nine levels of Ti to Cu, nearly all in tetrahedral semiconductors, were 0.2 eV from measured ones on average, but both in gaps of over 3.5 eV were 0.8 too high; formation energies were 0.5 eV off for Schottky and Frenkel pairs, nearly all in halides, and a like calculation of neutral oxygen vacancies was 0.8 eV off. All those tests but the oxygen vacancies' had VASP's energies for the supercells, and not our DFT code's. The cells weren't relaxed again in our DFT code, which would usually change the energies only slightly. A capture's relaxation and emission peak are more sensitive to that."}, "notes": ["Where Mn has a partly filled d or f shell, its levels are less sure, since r²SCAN misplaces such a shell.", "Only the nearest neighbours are listed, so longer bonds may be left out. In such a compound of Nb, HSE06's gap may be too wide as well as too narrow, and the levels' depths err with it. The edges' error also passes into the formation energies of charged states, and of those with a shallow or localised carrier.", "The remaining notes are on the crystal's structure and ground state.", "The gap in r²SCAN is typically 20 to 30% too narrow, by our tests."], "caution": "Some of these results are doubtful; see the notes after them.", "values": {"host_band_gap_eV": 3.69, "stable_charges": [2, -1, -2], "further_charges_may_be_stable": true, "transition_levels": [{"charges": "+2/-1", "above_valence_band_eV": 0.91, "below_conduction_band_eV": 2.78}, {"charges": "-1/-2", "above_valence_band_eV": 2.48, "below_conduction_band_eV": 1.2}], "formation_energy_with_fermi_level_at_valence_band_top_eV": {"+2": 0.67, "+1": 1.59, "0": 2.55, "-1": 3.4, "-2": 5.88}, "formation_energy_with_fermi_level_in_mid_gap_eV": 1.56, "growth_for_these_energies": {"favours_the_defect": "most", "chemical_potentials_from_elements_at_0_K_eV": {"Mn": -3.83, "Nb": -7.39}, "in_equilibrium_with": ["O₂ gas at 1000 K and 1 bar", "solid NbO(PO₄) from the Materials Project", "solid MnO₂ from the Materials Project"]}, "unpaired_electrons": {"+2": 0, "-1": 3, "-2": 4}, "capture_of_a_carrier": {"charge_before": -2, "captures": "hole", "zero_phonon_line_eV": 2.48, "relaxation_energy_eV": 1.08, "mean_phonon_energy_meV": 84, "huang_rhys_factor": 12.8, "classical_barrier_to_nonradiative_capture_eV": 0.46, "emission_peak_if_radiative_eV": 1.4, "emission_width_at_300_K_eV": 0.74}}, "structure": {"cell": {"a": 15.671, "c": 3.823}, "sites": [["Nb", "2a", 0, 0, 0], ["Nb", "8g", 0.1093, 0.2181, -0.0068], ["Nb", "8g", 0.1131, 0.6709, -0.0036], ["P", "2c", 0, 0.5, 0.25], ["O", "2b", 0, 0, 0.5], ["O", "8g", 0.0106, 0.7198, -0.0097], ["O", "8g", 0.0508, 0.4352, 0.469], ["O", "8g", 0.053, 0.116, -0.0023], ["O", "8g", 0.1128, 0.252, 0.4912], ["O", "8g", 0.1554, 0.3553, -0.0095], ["O", "8g", 0.1753, 0.7799, 0.0175]], "relaxed_in": "r²SCAN", "starting_structure": "a measured one from the Crystallography Open Database"}, "ground_state": {"method": "r²SCAN", "program": "our DFT code", "energy_above_hull_meV_per_atom": 0, "magnetic_order": "none"}, "notes_on_the_results": {"notes": ["Those differ slightly, which adds to the error of any difference between the runs, and can by itself fail a check.", "By its imaginary polar vibration the perfect crystal would distort at 0 K, and these numbers are for the undistorted form.", "Charges from +2 to −2 were calculated, in a supercell of 105 atoms whose images lie 11.5 Å apart. There, at one mean-value k-point, away from Γ, VASP relaxed 31 defect structures with PBEsol, and then, with r²SCAN, the best at each charge that the defect held. A relaxation stops, often at its first step in the second functional, once it is predicted to gain under 4 meV more in the first or 8 meV in the second, and that gain is counted. One that runs out of steps may have up to 50 meV left. The size correction (after Kumagai and Oba) uses a static permittivity taken as 49 to over 200 by axis. In our DFT code's perturbation theory with r²SCAN a polar vibration is imaginary, at 150i cm⁻¹, so the crystal has no static permittivity of its own, and that vibration is taken as real and very soft. Of three sites it is on the one that is lowest at a charge of +2, by 0.19 and 0.40 eV in PBEsol. Its other charges were started only there, and on another site its levels may differ.", "Aligned by the mean electrostatic potential, HSE06's valence-band top lies 0.72 eV below r²SCAN's, and its conduction-band bottom 0.31 eV above r²SCAN's, whose gap is 2.65 eV with the supercell's settings. Unless it is said below, a deep level stays put while those edges move, so its depth changes by that edge's shift.", "The formation energies and levels are from single points in our DFT code with r²SCAN, at the same k-point, on the structures that VASP relaxed: the perfect cell's and the defect's at charges of +2, +1, 0, −1 and −2. The elements' energies are our DFT code's too, as the chemical potentials are. The structures, the spins, the orbitals that decide which states count and the relaxation that follows a capture are VASP's. So are r²SCAN's own gap and band edges above, and the energy by which the perfect crystal traps a carrier, which therefore compares only roughly with the energies here.", "The level (+2/−1) takes more than one electron at once, but there the charge +1 lies 0.01 eV higher and 0 lies 0.06 eV higher, so near that a negative U isn't shown.", "At a charge of +2, it has 5 O at 1.59 to 2.12 Å, where Nb had 5 O at 1.83 to 2.12 Å. At a charge of −1, with three unpaired electrons and 92% of the atoms' spin on one Mn, it has 6 O at 1.83 to 1.98 Å, where Nb had 5 O at 1.83 to 2.12 Å. At a charge of −2, with four unpaired electrons and 90% of the atoms' spin on one Mn, it has 6 O at 1.85 to 2.10 Å, where Nb had 6 O at 1.83 to 2.27 Å.", "At a charge of −2 the defect can capture a hole from the valence-band top, which frees 2.48 eV. The atoms then move, by 2.3 amu^½ Å in mass-weighted distance, and give 1.08 eV to phonons, so the emission peaks at 1.40 eV. Of that relaxation, 0.30 eV is the correction for the cell's size, mostly for the ions' polarisation beyond it. The motion and its forces are only those within the cell. By the forces that set off that motion, the phonons' mean energy is 84 meV, and so the Huang–Rhys factor is 13. That makes the band 0.71 eV wide at half its height in the cold, and 0.74 eV at 300 K. The two states' parabolas cross 0.46 eV up, which is the classical barrier to capture without light. Any error in HSE06's gap passes into these energies. Stiff modes rule the phonons' mean energy, so the Huang–Rhys factor is a lower bound. This isn't the light of a transition within Mn's own d or f shells, which wasn't calculated. The hole is taken from its band's edge, though by this method it first traps itself in this crystal, by 0.69 eV, which would lower the zero-phonon line by as much. In our tests in GaN, this method's emission peaks were 0.15 to 0.9 eV too low.", "O₂ is taken as no richer than at 1000 K and 1 bar, and all else is at 0 K. With the Fermi level less than 0.75 eV below the conduction-band bottom its energy is below zero, so it would form until it had pushed the Fermi level back.", "Another form of this crystal is 1 meV per atom lower, so this one may be unstable to a distortion that this supercell can't hold."]}, "run_times": {"this_property": ["Our DFT code, r²SCAN single point (35 atoms, 24 k-points): 21 s on 4 vCPUs (AMD EPYC).", "Our DFT code, HSE06 single point with band energies (35 atoms, 24 k-points, bands at 4 k-points): 5.2 min on 16 vCPUs (AMD EPYC).", "Our DFT code, r²SCAN single point with band energies (35 atoms, 40 k-points, bands at 4 k-points): 15 s on 16 vCPUs (AMD EPYC).", "Our DFT code, r²SCAN DFPT Γ-point phonons, permittivity and Born charges with their ground state (35 atoms, 40 k-points, further k-points of its own for the field's response): 3.6 min on 16 vCPUs (AMD EPYC).", "pydefect, finite-size charge corrections, 30 runs: 2 to 4 s each on 4 vCPUs, summing to 91 s.", "Our DFT code, r²SCAN single point, 6 runs (105 atoms, 1 k-point): from 3.4 min to 11 min (spin-polarised, charged cell) on 4 vCPUs (Intel Xeon), summing to 43 min.", "Its runs, timed or not, include those on the perfect crystal, and any on an element, but not those behind its hull of competing phases."]}}